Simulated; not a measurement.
{"series": "Guests put into the same voids of amorphous Ru₅₀Ta₅₀, in which only the guest changes", "guest": "Na", "host": "amorphous Ru₅₀Ta₅₀", "what": "One extra Na atom, put in turn into each cell's roomiest void and the roomiest that lies 4.5 Å or more from that, and the lowest way that was found out of the place in which it comes to rest. That can be the site of a host atom, which it has pushed away. These are single hops, often uphill or with neighbours moving too, and not a path across the film.", "method": "Plane-wave PAW DFT in our DFT code, in neutral cells at the host's own lattice, with a Gaussian smearing of 0.1 eV and no vibrational terms. r²SCAN relaxed the atoms to about 0.025 eV/Å, and ran climbing-image elastic bands to 0.06, at the one k-point (¼, ¼, ¼) and without the program's default test that a top has only one unstable direction. Its energies are single points with a search for lower electronic states, on a shifted 2×2×2 mesh, with a smooth cutoff centred on 510 eV, and are extrapolated to no smearing. PBEsol and RPBE have the same structures, scaled to the host's volume in that functional, with no relaxation or search of their own, so a very low barrier can come out negative. They start from r²SCAN's state, or for a foreign guest from V to Ni afresh, with a moment on it.", "search": "The learned potential PET-MAD-S 1.6 let the guest fall, up to six times, to any lower state that it found within 2 Å or behind a barrier under 0.3 eV. It then pulled it in up to 16 directions until it rested in a well 2 Å or more away, and relaxed up to six of those paths. r²SCAN ran up to four of the lowest. From r²SCAN's start, another learned potential then made bands to up to 32 points around the guest, and r²SCAN ran up to three of the lowest. Where r²SCAN met a lower start, both searches proposed again from there, for up to six rounds in all. r²SCAN's lowest band from the last start that moves the guest 1.8 Å or more is given, with any that ends in a well preferred.", "definitions": "The solution energy is the cell's with the guest, less the host's and that of an atom of the guest's element. Where the host relaxed to a lower state once the guest was taken out, that state is the reference (host_settled_by_eV). The barrier is the path's top over its start, and the top over the element is the sum of those two. Any settling of the glass along the path counts in its top and end. An element's reference is its crystal, relaxed in each functional: body-centred cubic Na. A rate is (kT/h) exp(−barrier/kT), with that prefactor assumed, for a guest that is already at the start. It ignores the hop back, and so is no rate of diffusion. Neighbours lie within 0.45 Å of the sum of the two covalent radii. Charges and volumes are Bader's, and are null where the program warned of unstable basins at or beside the guest, and for Be, whose charges proved erratic. Moments are Hirshfeld's, and in a host that is otherwise no magnet a small one on the cell alone may be an artefact. atoms_near lists those within 3.6 Å of the guest, by their x, y and z from it in Å. band is at the one k-point, and gives each image's distance of the guest from its start in Å, and its energy in eV. Of the other bands, an unfinished one was usually stopped as too high, so its top is no saddle, and one to no well ends under 0.05 eV below its top. band's_warnings are the program's own codes. estimated_change_at_a_relaxed_volume_eV comes from the pressures and the bulk modulus, and isn't included in any value.", "lab_check": "This missed its check. In 16 scored cases in glasses of metals alone, the main method's mean barrier was on average 48% from the measured activation energy of diffusion (Hahn et al., 1987; Dörner and Mehrer, 1991; Sharma et al., 1994; Faupel et al., 2003; Rigoni et al., 2024), and too low in all, where our mark was 20%. So these single hops' barriers and rates shouldn't be taken for those of long-range diffusion. Changes between guests in one glass were off by a mean of 0.18 eV, or 65% of their measured size, and 8 of the 8 over 0.3 eV had the right sign. Ag's mean barrier in CuZr was 32% over a doubtful measurement that we had set aside beforehand. No solution energy was checked.", "known_errors": "Sites differ, so in nitrides and carbides a case's mean solution energy has a standard error of about 0.24 eV (34% of its typical size), and its mean barrier one of 0.23 eV (18%). In other hosts those are 0.16 eV (26%) and 0.18 eV (16%). A missed path leaves a barrier too high, and a missed site leaves a solution energy too high and usually its barrier too low. A settling of the glass that no run exposed counts as binding, and leaves a solution energy too low. The later rounds of the search lowered the first round's top by over 0.1 eV in 161 of 791 voids. In 5% of hops the motion across the top is chiefly the host's, so the barrier of the guest's own step may differ. In 15 cases, a search twice as hard from another seed moved 90 solution energies by a mean of 0.24 eV (31% of their mean size): 22 down and 14 up by over 0.1 eV, and at worst by 2.0. It moved 88 barriers by a mean of 0.29 eV (22% of their mean size): 22 down and 24 up by over 0.1 eV, and at worst by 2.5. It moved those 15 cases' mean barriers by a mean of 0.16 eV (12% of their mean size). Going from the one k-point to the mesh moved 1309 barriers of voids and vacancies by a mean of 0.05 eV (5% of their mean size), and a 3×3×3 mesh then moved 16 voids' barriers by a mean of 0.02 eV (1% of their mean size). VASP's r²SCAN, on the same structures, differed from 23 barriers by a mean of 0.005 eV (0.5% of their mean size). The test of a top's order left 13 voids' barriers unchanged, 12 of them in metallic glasses. Three more, in trial cells of nitrides, gave no comparison, as the repeat found a lower start. No larger cell was tried.", "the_host": {"cells": "3 periodic cells with no surface, chosen from four or five for a low energy and no strong Bragg peak, though so small a cell can be partly ordered or demixed. Learned potentials quenched them from the melt (NEP89, under 1 GPa, at about 9 K/ps; PET-MAD-S 1.6 at about 60 and 70 K/ps). The learned PET-MAD-S 1.6 annealed each briefly and kept whichever of 550 or more local disturbances, swaps of unlike atoms among them, lowered it, and r²SCAN relaxed it to about zero stress. Such a glass can still settle further, and a deposited film can be more porous, less pure or crystalline.", "atoms_in_a_cell": {"Ru": 50, "Ta": 50}, "in_r²SCAN_without_spin": {"density_g_cm3": 14.5, "one_cell's_rough_bulk_modulus_GPa": 250, "states_at_the_Fermi_level_per_eV_and_atom": 0.72, "mean_Bader_charges_e": {"Ru": -1.0, "Ta": 1.0}}}, "over_the_voids": {"solution_energy_eV": {"count": 6, "mean": {"r²SCAN": 2.75, "PBEsol": 2.84, "RPBE": 2.8}, "r²SCAN's_range": [1.44, 3.45], "r²SCAN's_standard_error": 0.28, "methods'_agreement_beyond_0.05_eV": {"on_each_member's_sign": {"agree": 6, "disagree": 0}, "on_each_pair's_order": {"agree": 13, "disagree": 0, "too_close_to_tell": 2}}}, "barrier_eV": {"count": 6, "mean": {"r²SCAN": 1.64, "PBEsol": 1.66, "RPBE": 1.55}, "r²SCAN's_range": [1.14, 2.22], "r²SCAN's_standard_error": 0.2, "methods'_agreement_beyond_0.05_eV": {"on_each_member's_sign": {"agree": 6, "disagree": 0}, "on_each_pair's_order": {"agree": 13, "disagree": 0, "too_close_to_tell": 2}}}, "top_over_the_element_eV": {"count": 6, "mean": {"r²SCAN": 4.4, "PBEsol": 4.5, "RPBE": 4.35}, "r²SCAN's_range": [3.66, 5.19], "r²SCAN's_standard_error": 0.23, "methods'_agreement_beyond_0.05_eV": {"on_each_member's_sign": {"agree": 6, "disagree": 0}, "on_each_pair's_order": {"agree": 12, "disagree": 1, "too_close_to_tell": 2}}}}, "voids": [{"cell": 1, "solution_energy_eV": {"r²SCAN": 2.76, "PBEsol": 2.82, "RPBE": 2.84}, "barrier_eV": {"r²SCAN": 1.41, "PBEsol": 1.53, "RPBE": 1.34}, "top_over_the_element_eV": {"r²SCAN": 4.17, "PBEsol": 4.35, "RPBE": 4.18}, "end_over_start_eV": {"r²SCAN": 0.98, "PBEsol": 1.14, "RPBE": 1.0}, "log10_of_the_hop's_rate_per_s": {"100 °C": {"r²SCAN": -6.2, "PBEsol": -7.8, "RPBE": -5.2, "spread": 2.6}, "400 °C": {"r²SCAN": 2.6, "PBEsol": 1.7, "RPBE": 3.1, "spread": 1.4}}, "in_r²SCAN": {"start's_distance_from_the_void_Å": 1.1, "at_the_start": {"neighbours": {"Ru": {"count": 7, "shortest_Å": 2.43, "mean_Å": 2.85}, "Ta": {"count": 7, "shortest_Å": 2.62, "mean_Å": 3.01}}, "charge_e": 0.7, "volume_Å³": 6.3, "moment_μB": 0.0, "atoms_near": "Ru 1.21 -1.83 1.05; Ta -1.63 1.75 -1.07; Ru 2.00 1.66 -0.64; Ru -1.48 -0.98 -2.12; Ru 0.86 0.86 2.49; Ta -1.08 -0.94 2.41; Ta 0.88 0.16 -2.66; Ru -2.86 -0.67 0.35; Ta 0.07 2.86 0.98; Ta -1.26 -2.82 0.04; Ru -1.93 1.52 1.92; Ru 0.97 -2.53 -1.77; Ta 2.91 -1.22 -0.96; Ta 3.10 0.31 1.44"}, "host_atoms_displaced_over_1_Å_at_the_start": {}, "rise_in_the_cell's_pressure_on_insertion_GPa": 2.24, "estimated_change_at_a_relaxed_volume_eV": {"solution_energy": -0.1, "barrier": -0.1}, "at_the_top": {"neighbours": {"Ru": {"count": 7, "shortest_Å": 2.38, "mean_Å": 3.06}, "Ta": {"count": 6, "shortest_Å": 2.5, "mean_Å": 2.89}}, "charge_e": 0.7, "volume_Å³": 6.6, "moment_μB": 0.0, "atoms_near": "Ru 0.57 0.00 2.31; Ta 0.92 0.01 -2.32; Ru -0.92 -2.46 -0.42; Ta -2.61 0.43 -0.55; Ta -0.61 2.80 0.65; Ta 2.60 1.42 0.17; Ta 0.96 -2.45 1.47; Ru -0.98 2.00 -2.18; Ru -1.97 1.05 2.18; Ru -1.60 -0.88 -2.66; Ta -1.96 -1.71 1.92; Ru 1.12 2.94 -1.25; Ru 3.07 -0.74 1.50"}, "moving_most_across_the_top": "Ta, 3.0 Å from the guest", "at_the_end": {"neighbours": {"Ru": {"count": 7, "shortest_Å": 2.35, "mean_Å": 2.98}, "Ta": {"count": 7, "shortest_Å": 2.53, "mean_Å": 3.06}}, "charge_e": 0.7, "volume_Å³": 6.5, "moment_μB": 0.0}, "jump_Å": 3.02, "neighbours_left_behind": 8, "other_atoms_that_moved_over_1_Å": ["Ta 1.3", "Ru 1.2", "Ru 1.1", "Ta 1.1"], "band": [[0.0, 0.0], [0.3, 0.12], [0.8, 0.2], [1.1, 0.09], [1.6, 0.22], [2.3, 0.93], [2.7, 1.13], [2.7, 1.36], [2.8, 1.35], [3.0, 1.07], [3.0, 0.84]], "other_bands'_tops_eV": ["1.48", "1.58 (unfinished)", "1.99 (unfinished)", "2.61 (unfinished)"], "moved_with_spin": false, "rise_in_the_cell's_pressure_from_start_to_top_GPa": 0.96}}, {"cell": 1, "solution_energy_eV": {"r²SCAN": 3.45, "PBEsol": 3.44, "RPBE": 3.5}, "barrier_eV": {"r²SCAN": 1.75, "PBEsol": 1.77, "RPBE": 1.61}, "top_over_the_element_eV": {"r²SCAN": 5.19, "PBEsol": 5.21, "RPBE": 5.11}, "end_over_start_eV": {"r²SCAN": -0.36, "PBEsol": -0.34, "RPBE": -0.37}, "log10_of_the_hop's_rate_per_s": {"100 °C": {"r²SCAN": -10.7, "PBEsol": -10.9, "RPBE": -8.9, "spread": 2.0}, "400 °C": {"r²SCAN": 0.1, "PBEsol": -0.1, "RPBE": 1.1, "spread": 1.2}}, "in_r²SCAN": {"start's_distance_from_the_void_Å": 0.4, "at_the_start": {"neighbours": {"Ru": {"count": 7, "shortest_Å": 2.43, "mean_Å": 2.78}, "Ta": {"count": 6, "shortest_Å": 2.54, "mean_Å": 3.06}}, "charge_e": 0.69, "volume_Å³": 6.1, "moment_μB": 0.0, "atoms_near": "Ru -0.56 0.08 -2.36; Ru -1.82 -1.70 0.44; Ta 2.17 0.78 1.05; Ru -0.01 2.52 0.43; Ta 0.46 -2.59 -0.72; Ru 0.98 -1.72 1.90; Ta -2.26 1.29 0.93; Ru -0.36 0.79 2.72; Ru 2.13 -0.42 -1.89; Ta 1.08 2.10 -2.09; Ta -3.01 -0.25 -1.60; Ru 3.02 -1.72 0.04"}, "host_atoms_displaced_over_1_Å_at_the_start": {}, "rise_in_the_cell's_pressure_on_insertion_GPa": 2.32, "estimated_change_at_a_relaxed_volume_eV": {"solution_energy": -0.1, "barrier": -0.1}, "at_the_top": {"neighbours": {"Ru": {"count": 3, "shortest_Å": 2.46, "mean_Å": 2.54}, "Ta": {"count": 7, "shortest_Å": 2.59, "mean_Å": 3.06}}, "charge_e": 0.71, "volume_Å³": 6.8, "moment_μB": 0.0, "atoms_near": "Ru -1.43 -1.10 -1.67; Ru -1.13 1.89 1.21; Ta 1.24 -0.27 2.26; Ru 1.43 -1.66 -1.51; Ta 0.37 1.49 -2.53; Ta 3.02 0.10 -0.47; Ta -0.23 -3.13 -0.04; Ta -2.88 0.06 1.38; Ta 1.48 2.53 1.32; Ta -2.54 1.61 -1.18; Ru 0.13 -2.62 2.45; Ru 2.33 2.49 -1.13"}, "moving_most_across_the_top": "the guest", "at_the_end": {"neighbours": {"Ru": {"count": 7, "shortest_Å": 2.57, "mean_Å": 2.74}, "Ta": {"count": 6, "shortest_Å": 2.81, "mean_Å": 2.99}}, "charge_e": 0.71, "volume_Å³": 6.3, "moment_μB": 0.0}, "jump_Å": 2.99, "neighbours_left_behind": 7, "other_atoms_that_moved_over_1_Å": ["Ta 2.7"], "band": [[0.0, 0.0], [0.2, 0.24], [0.5, 1.08], [0.8, 1.56], [1.5, 1.59], [2.0, 1.32], [2.5, 1.0], [2.7, 0.67], [2.8, 0.31], [2.9, 0.07], [3.0, -0.23]], "other_bands'_tops_eV": ["1.62", "1.67", "1.67", "1.73", "1.73"], "moved_with_spin": false, "rise_in_the_cell's_pressure_from_start_to_top_GPa": 0.93}}, {"cell": 2, "took_the_site_of_a_host_atom": "Ta", "solution_energy_eV": {"r²SCAN": 1.44, "PBEsol": 1.76, "RPBE": 1.63}, "barrier_eV": {"r²SCAN": 2.22, "PBEsol": 1.96, "RPBE": 1.95}, "top_over_the_element_eV": {"r²SCAN": 3.66, "PBEsol": 3.72, "RPBE": 3.59}, "end_over_start_eV": {"r²SCAN": 2.09, "PBEsol": 1.82, "RPBE": 1.83}, "log10_of_the_hop's_rate_per_s": {"100 °C": {"r²SCAN": -17.1, "PBEsol": -13.6, "RPBE": -13.5, "spread": 3.6}, "400 °C": {"r²SCAN": -3.5, "PBEsol": -1.5, "RPBE": -1.5, "spread": 2.0}}, "in_r²SCAN": {"start's_distance_from_the_void_Å": 1.9, "at_the_start": {"neighbours": {"Ru": {"count": 7, "shortest_Å": 2.68, "mean_Å": 3.05}, "Ta": {"count": 7, "shortest_Å": 2.86, "mean_Å": 3.08}}, "charge_e": 0.74, "volume_Å³": 7.2, "moment_μB": 0.0, "atoms_near": "Ru -1.36 0.92 2.12; Ru 2.50 -1.35 -0.04; Ta -2.84 -0.17 0.31; Ta 1.00 -0.97 -2.51; Ru 0.83 2.48 1.33; Ta 2.49 1.32 -1.01; Ru -0.38 1.16 -2.73; Ru -1.54 -1.70 -2.11; Ta -0.89 -1.67 2.52; Ta 0.37 -3.16 -0.33; Ta 0.22 3.08 -1.03; Ta 1.48 0.35 2.88; Ru -2.34 2.27 -0.93; Ru -2.09 -2.68 0.41"}, "host_atoms_displaced_over_1_Å_at_the_start": {"Ru": 1, "Ta": 2}, "rise_in_the_cell's_pressure_on_insertion_GPa": 3.15, "estimated_change_at_a_relaxed_volume_eV": {"solution_energy": -0.21, "barrier": -0.1}, "at_the_top": {"neighbours": {"Ru": {"count": 5, "shortest_Å": 2.55, "mean_Å": 2.97}, "Ta": {"count": 7, "shortest_Å": 2.67, "mean_Å": 3.16}}, "charge_e": 0.73, "volume_Å³": 7.5, "moment_μB": 0.0, "atoms_near": "Ru 1.90 1.71 0.05; Ta -1.81 -1.09 -1.63; Ru -0.55 2.74 -0.17; Ta 0.15 -2.65 1.25; Ta 2.52 -0.46 1.58; Ru -0.81 -0.40 2.92; Ru -1.58 1.44 -2.31; Ta -1.62 1.91 2.03; Ru 0.82 1.68 2.69; Ta -2.46 -1.60 1.57; Ta 1.05 2.02 -2.45; Ru -3.10 1.77 -0.19; Ta 1.50 -1.62 -2.82"}, "moving_most_across_the_top": "the guest", "at_the_end": {"neighbours": {"Ru": {"count": 6, "shortest_Å": 2.58, "mean_Å": 2.96}, "Ta": {"count": 6, "shortest_Å": 2.68, "mean_Å": 3.05}}, "charge_e": 0.72, "volume_Å³": 7.3, "moment_μB": 0.0}, "jump_Å": 2.07, "neighbours_left_behind": 7, "other_atoms_that_moved_over_1_Å": ["Ru 2.1", "Ta 1.4", "Ru 1.3", "Ta 1.2", "Ta 1.0"], "band": [[0.0, 0.0], [0.0, 0.17], [0.1, 0.5], [0.2, 1.09], [0.3, 2.1], [0.3, 1.85], [0.6, 1.94], [1.2, 2.11], [1.8, 2.13], [1.9, 2.11], [2.1, 2.01]], "other_bands'_tops_eV": ["4.65 (unfinished)"], "moved_with_spin": false, "rise_in_the_cell's_pressure_from_start_to_top_GPa": 0.7}}, {"cell": 2, "took_the_site_of_a_host_atom": "Ta", "solution_energy_eV": {"r²SCAN": 2.75, "PBEsol": 2.78, "RPBE": 2.71}, "barrier_eV": {"r²SCAN": 2.19, "PBEsol": 2.31, "RPBE": 2.17}, "top_over_the_element_eV": {"r²SCAN": 4.95, "PBEsol": 5.09, "RPBE": 4.88}, "end_over_start_eV": {"r²SCAN": 1.88, "PBEsol": 1.87, "RPBE": 1.85}, "log10_of_the_hop's_rate_per_s": {"100 °C": {"r²SCAN": -16.7, "PBEsol": -18.3, "RPBE": -16.5, "spread": 1.8}, "400 °C": {"r²SCAN": -3.3, "PBEsol": -4.2, "RPBE": -3.1, "spread": 1.1}}, "in_r²SCAN": {"start's_distance_from_the_void_Å": 1.8, "at_the_start": {"neighbours": {"Ru": {"count": 6, "shortest_Å": 2.79, "mean_Å": 2.99}, "Ta": {"count": 9, "shortest_Å": 2.88, "mean_Å": 3.17}}, "charge_e": 0.74, "volume_Å³": 7.2, "moment_μB": 0.0, "atoms_near": "Ru 2.58 0.65 -0.85; Ru -2.60 0.01 -1.07; Ta 1.54 -2.43 -0.07; Ta 2.01 1.52 1.58; Ru -0.71 -1.77 -2.31; Ru -0.47 2.65 1.32; Ru 0.00 -2.16 2.11; Ta -1.53 2.41 -1.08; Ta -2.35 -1.92 0.52; Ta -2.51 1.08 1.50; Ta -0.11 0.99 -3.14; Ta 1.27 2.89 -1.03; Ru 2.56 -0.93 1.91; Ta 1.74 -1.13 -2.70; Ta -0.60 0.18 3.38"}, "host_atoms_displaced_over_1_Å_at_the_start": {"Ru": 2, "Ta": 2}, "rise_in_the_cell's_pressure_on_insertion_GPa": 2.93, "estimated_change_at_a_relaxed_volume_eV": {"solution_energy": -0.19, "barrier": -0.08}, "at_the_top": {"neighbours": {"Ru": {"count": 6, "shortest_Å": 2.55, "mean_Å": 2.83}, "Ta": {"count": 7, "shortest_Å": 2.69, "mean_Å": 3.15}}, "charge_e": 0.72, "volume_Å³": 6.7, "moment_μB": 0.0, "atoms_near": "Ru -1.06 -0.86 -2.15; Ru -0.66 -0.51 2.52; Ta 0.02 1.90 1.90; Ta 1.50 -0.27 -2.22; Ru -2.58 1.07 -0.41; Ru 2.22 1.80 -0.18; Ru -1.03 -2.64 0.50; Ta 1.42 -2.07 1.47; Ta -0.40 1.98 -2.44; Ru 2.16 0.56 2.29; Ta -3.08 -0.89 1.07; Ta 0.22 -3.02 -1.82"}, "moving_most_across_the_top": "Ta, 2.7 Å from the guest", "at_the_end": {"neighbours": {"Ru": {"count": 7, "shortest_Å": 2.59, "mean_Å": 2.93}, "Ta": {"count": 6, "shortest_Å": 2.72, "mean_Å": 2.92}}, "charge_e": 0.71, "volume_Å³": 6.6, "moment_μB": 0.0}, "jump_Å": 2.11, "neighbours_left_behind": 7, "other_atoms_that_moved_over_1_Å": ["Ta 2.3", "Ru 1.8", "Ta 1.3", "Ta 1.2", "Ta 1.2", "Ta 1.0"], "band": [[0.0, 0.0], [0.0, 0.19], [0.2, 0.72], [0.4, 1.02], [0.6, 1.59], [0.8, 2.11], [1.2, 2.22], [1.6, 2.03], [1.8, 2.12], [2.0, 1.94], [2.1, 1.84]], "other_bands'_tops_eV": ["2.47 (unfinished)", "2.52 (unfinished)"], "moved_with_spin": false, "rise_in_the_cell's_pressure_from_start_to_top_GPa": 0.57}}, {"cell": 3, "solution_energy_eV": {"r²SCAN": 3.08, "PBEsol": 3.14, "RPBE": 3.06}, "barrier_eV": {"r²SCAN": 1.16, "PBEsol": 1.13, "RPBE": 1.1}, "top_over_the_element_eV": {"r²SCAN": 4.23, "PBEsol": 4.27, "RPBE": 4.16}, "end_over_start_eV": {"r²SCAN": 0.94, "PBEsol": 0.97, "RPBE": 0.96}, "log10_of_the_hop's_rate_per_s": {"100 °C": {"r²SCAN": -2.7, "PBEsol": -2.4, "RPBE": -2.0, "spread": 0.7}, "400 °C": {"r²SCAN": 4.5, "PBEsol": 4.7, "RPBE": 4.9, "spread": 0.4}}, "in_r²SCAN": {"start's_distance_from_the_void_Å": 3.2, "at_the_start": {"neighbours": {"Ru": {"count": 7, "shortest_Å": 2.65, "mean_Å": 3.17}, "Ta": {"count": 7, "shortest_Å": 2.74, "mean_Å": 2.91}}, "charge_e": 0.7, "volume_Å³": 6.8, "moment_μB": 0.0, "atoms_near": "Ru -0.02 0.80 -2.53; Ta 0.41 -0.32 2.69; Ru -1.47 1.87 1.38; Ta 1.84 -0.99 -1.83; Ta -2.57 0.78 -0.99; Ta -1.61 -2.13 1.06; Ta 2.77 0.43 0.95; Ta 1.01 2.80 -0.27; Ru 1.80 -2.24 0.97; Ta -1.72 -1.90 -1.89; Ru 0.59 -3.06 -1.13; Ru 1.33 2.13 2.26; Ru 2.80 1.45 -1.57; Ru -1.26 3.02 -1.36"}, "host_atoms_displaced_over_1_Å_at_the_start": {"Ru": 1, "Ta": 2}, "rise_in_the_cell's_pressure_on_insertion_GPa": 2.67, "estimated_change_at_a_relaxed_volume_eV": {"solution_energy": -0.14, "barrier": -0.06}, "at_the_top": {"neighbours": {"Ru": {"count": 4, "shortest_Å": 2.66, "mean_Å": 2.89}, "Ta": {"count": 9, "shortest_Å": 2.45, "mean_Å": 3.06}}, "charge_e": 0.69, "volume_Å³": 6.5, "moment_μB": 0.0, "atoms_near": "Ta -1.16 1.48 -1.57; Ta 0.94 -2.30 0.42; Ru 0.29 2.41 1.07; Ta 2.18 0.03 1.67; Ta -0.65 0.48 2.70; Ru -2.35 1.28 0.92; Ru -1.58 -2.18 -0.94; Ta 0.35 -1.43 -2.48; Ru 1.58 1.10 -2.60; Ta 3.03 -0.65 -1.33; Ta -3.35 -0.47 -0.73; Ta -2.52 -1.66 1.84"}, "moving_most_across_the_top": "the guest", "at_the_end": {"neighbours": {"Ru": {"count": 3, "shortest_Å": 2.6, "mean_Å": 2.74}, "Ta": {"count": 8, "shortest_Å": 2.47, "mean_Å": 2.86}}, "charge_e": 0.68, "volume_Å³": 6.3, "moment_μB": 0.0}, "jump_Å": 2.68, "neighbours_left_behind": 9, "other_atoms_that_moved_over_1_Å": ["Ta 1.2", "Ru 1.0"], "band": [[0.0, 0.0], [0.1, 0.07], [0.3, 0.24], [0.3, 0.44], [0.7, 0.51], [1.3, 0.91], [1.9, 1.1], [2.3, 1.02], [2.7, 0.89]], "other_bands'_tops_eV": ["1.10", "1.59", "1.59 (unfinished)", "1.95 (unfinished)", "3.00 (unfinished)"], "proposed_paths_that_gave_no_band": 1, "moved_with_spin": false, "rise_in_the_cell's_pressure_from_start_to_top_GPa": 0.49}}, {"cell": 3, "solution_energy_eV": {"r²SCAN": 3.05, "PBEsol": 3.12, "RPBE": 3.07}, "barrier_eV": {"r²SCAN": 1.14, "PBEsol": 1.24, "RPBE": 1.09}, "top_over_the_element_eV": {"r²SCAN": 4.18, "PBEsol": 4.35, "RPBE": 4.16}, "end_over_start_eV": {"r²SCAN": -0.1, "PBEsol": -0.14, "RPBE": -0.13}, "log10_of_the_hop's_rate_per_s": {"100 °C": {"r²SCAN": -2.5, "PBEsol": -3.8, "RPBE": -1.8, "spread": 2.0}, "400 °C": {"r²SCAN": 4.6, "PBEsol": 3.9, "RPBE": 5.0, "spread": 1.1}}, "in_r²SCAN": {"start's_distance_from_the_void_Å": 1.2, "at_the_start": {"neighbours": {"Ru": {"count": 7, "shortest_Å": 2.48, "mean_Å": 2.85}, "Ta": {"count": 7, "shortest_Å": 2.58, "mean_Å": 3.22}}, "charge_e": 0.71, "volume_Å³": 6.5, "moment_μB": 0.0, "atoms_near": "Ru 2.32 0.78 -0.36; Ru -2.55 -0.07 -0.12; Ta -1.00 -2.28 0.70; Ta -0.22 2.41 1.26; Ru 0.45 2.15 -1.69; Ru 1.56 -1.29 1.92; Ta 1.43 -0.58 -2.38; Ru -1.13 -1.81 -2.11; Ru -1.30 0.46 2.75; Ru 0.89 -3.07 -0.82; Ta -2.02 2.55 -0.94; Ta -1.29 0.66 -3.08"}, "host_atoms_displaced_over_1_Å_at_the_start": {"Ru": 1}, "rise_in_the_cell's_pressure_on_insertion_GPa": 2.49, "estimated_change_at_a_relaxed_volume_eV": {"solution_energy": -0.12, "barrier": -0.13}, "at_the_top": {"neighbours": {"Ru": {"count": 5, "shortest_Å": 2.62, "mean_Å": 3.09}, "Ta": {"count": 7, "shortest_Å": 2.47, "mean_Å": 2.97}}, "charge_e": 0.7, "volume_Å³": 7.0, "moment_μB": 0.0, "atoms_near": "Ta -1.10 0.66 -2.11; Ta 0.24 -0.21 2.57; Ru 1.71 -1.89 0.59; Ru 1.54 2.14 0.86; Ta -1.34 2.16 1.46; Ta 1.90 -1.08 -1.96; Ta -0.98 -2.90 -0.41; Ru -0.63 2.99 -1.02; Ta 2.82 0.29 1.83; Ru -2.12 -0.88 2.51; Ta -3.37 -0.21 0.42; Ru 1.18 1.14 -3.02"}, "moving_most_across_the_top": "the guest", "at_the_end": {"neighbours": {"Ru": {"count": 7, "shortest_Å": 2.7, "mean_Å": 3.16}, "Ta": {"count": 8, "shortest_Å": 2.64, "mean_Å": 2.99}}, "charge_e": 0.71, "volume_Å³": 6.8, "moment_μB": 0.0}, "jump_Å": 4.34, "neighbours_left_behind": 12, "other_atoms_that_moved_over_1_Å": ["Ru 2.3", "Ta 2.2"], "band": [[0.0, 0.0], [0.6, 0.15], [1.1, 0.41], [1.5, 0.71], [1.8, 0.68], [2.2, 0.79], [2.8, 1.01], [3.5], [4.1, 0.51], [4.4, 0.01], [4.3, -0.18]], "other_bands'_tops_eV": ["0.81 (to no well)", "1.71 (unfinished)", "2.18 (unfinished)"], "moved_with_spin": false, "rise_in_the_cell's_pressure_from_start_to_top_GPa": 1.05}}], "run_times": ["a search for paths on the learned potential PET-MAD-S 1.6 (101 atoms): 3,169 s on 16 vCPUs (AMD EPYC).", "r²SCAN relaxations and elastic bands in our DFT code, for a guest in a void, 7 runs (101 atoms): 2,241 to 6,993 s each on 16 vCPUs (AMD EPYC, AMD EPYC 9755, Intel Xeon, Intel Xeon 6975P-C).", "searches for saddles and their ends with a learned potential, and not DFT, 6 runs (101 atoms): 13 to 132 s each on one shared H100.", "searches for lower electronic states, and single points in r²SCAN, PBEsol and RPBE, in our DFT code (101 atoms): 9,904 s on 16 vCPUs (Intel Xeon).", "r²SCAN relaxations and elastic bands in our DFT code, for a guest in a void, 4 runs (101 atoms): 51 to 132 s each on one H100.", "searches for lower electronic states, and single points in r²SCAN, PBEsol and RPBE, in our DFT code, 5 runs (101 atoms): 153 to 194 s each on one H100.", "r²SCAN relaxation of an element's crystal in our DFT code (1 atoms): 8 s on 8 vCPUs (AMD EPYC).", "PBEsol relaxation of an element's crystal in our DFT code (1 atoms): 6 s on 8 vCPUs (AMD EPYC).", "RPBE relaxation of an element's crystal in our DFT code (1 atoms): 7 s on 8 vCPUs (AMD EPYC).", "searches for lower electronic states, and single points in r²SCAN, PBEsol and RPBE, in our DFT code, 3 runs (100 atoms): 46 to 56 s each on one H200."]}